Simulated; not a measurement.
{"formula": "LiBa2ReN4", "space_group": "P2_1/m", "property": "point defect", "of": {"defect": "interstitial H"}, "method": {"name": "HSE06 supercell at one k-point, with the atoms held where r²SCAN left them after a search in PBEsol, and corrected for its size", "program": "VASP 6.6.1, with our DFT code for the band gap and the permittivities, and pydefect 0.10.1 for the correction", "known_error": "Hydrogen's levels were 0.09 eV from measured ones on average in eight semiconductors."}, "notes": ["Charges from +1 to −1 were calculated, in a supercell of 64 atoms whose images lie 10.1 Å apart. There, at one mean-value k-point, away from Γ, VASP relaxed eleven defect structures with PBEsol, and then, with r²SCAN, the best at each charge that the defect held. A relaxation stops, often at its first step in the second functional, once it is predicted to gain under 4 meV more in the first or 8 meV in the second, and that gain is counted. One that runs out of steps may have up to 50 meV left. The size correction (after Kumagai and Oba) uses a static permittivity of 12.5 to 14.1 by axis.", "VASP then ran HSE06 on four of the defect's structures and on the perfect cell, with the atoms held. Those are the states that were stable in r²SCAN or might become so, and the hybrid hasn't tested any other charge. The valence-band top is the perfect cell's highest level, moved by r²SCAN's step from its k-point to the true top, and the gap of 2.8 eV is HSE06's by our DFT code. These values leave out spin–orbit coupling, which hardly changes the ground state's gap.", "Only its likeliest places were calculated, so a lower one may have been missed. Only the nearest neighbours are listed, so longer bonds may be left out.", "The remaining notes are on the crystal's structure and ground state.", "The gap in r²SCAN is typically 20 to 30% too narrow, by our tests."], "caution": "Some of these results are doubtful; see the notes after them.", "structure": {"cell": {"a": 6.54, "b": 6.002, "c": 7.485, "beta": 109.71}, "sites": [["Li", "2e", 0.15, 0.25, 0.3644], ["Ba", "2e", 0.6912, 0.25, 0.4217], ["Ba", "2e", 0.7647, 0.25, 0.946], ["Re", "2e", 0.2073, 0.25, 0.7861], ["N", "2e", 0.3727, 0.25, 0.0337], ["N", "2e", 0.3793, 0.25, 0.6343], ["N", "4f", 0.032, 0.0077, 0.7347]], "relaxed_in": "r²SCAN", "starting_structure": "a calculated one from the Materials Project"}, "values": {"host_band_gap_eV": 2.82, "stable_charges": null, "transition_levels": [{"charges": "+1/-1", "above_valence_band_eV": null, "below_conduction_band_eV": null}]}, "ground_state": {"method": "r²SCAN", "program": "our DFT code", "energy_above_hull_meV_per_atom": 0, "magnetic_order": "none"}, "notes_on_the_results": {"notes": ["As the Fermi level rises through the gap, the defect's charge seems to go from +1 to −1. (+1/−1) isn't settled: at a charge of 0, the study in r²SCAN, with self-interaction taken out, traps its electron, and the hybrid binds it less than that study does, and by under 0.6 eV if at all, on a structure from that study. Whatever that state's energy, the charges +1 and −1 cross 2.34 eV above the valence-band top and 0.48 eV below the conduction-band bottom, so the donor level is at least that deep. The charge of −1 may not be stable at all, since the state at a charge of 0 may lie lower.", "Counting from the valence-band top, the study from r²SCAN's energies, in the same gap, has (+1/−1) at 2.30 eV.", "At a charge of +1, it has 1 N at 1.05 Å. At a charge of −1, it has 1 Li at 1.76 Å and 3 Ba at 2.42 to 2.52 Å.", "These further numbers aren't settled. A state at a charge of 0 isn't counted, since a carrier is bound less than in r²SCAN with its self-interaction taken out. If it is counted, then by HSE06's own states, at +1, 0 and −1, the metastable (+1/0) lies 0.24 eV below the conduction-band bottom.", "HSE06 often makes so wide a gap too narrow, by a few tenths of an eV or, in the widest, by over 2 eV, so levels may lie further from one edge or both than is given, and one just inside the true gap may be missed."]}, "run_times": {"this_property": ["Our DFT code, r²SCAN single point (16 atoms, 36 k-points): 10 s on 4 vCPUs (AMD EPYC).", "Our DFT code, HSE06 single point with band energies (16 atoms, 36 k-points, bands at 2 k-points): 1.7 min on 16 vCPUs (AMD EPYC).", "Our DFT code, r²SCAN single point with band energies (16 atoms, 80 k-points, bands at 4 k-points): 13 s on 4 vCPUs (AMD EPYC).", "Our DFT code, r²SCAN DFPT Γ-point phonons, permittivity and Born charges with their ground state (16 atoms, 60 k-points, further k-points of its own for the field's response): 42 s on 16 vCPUs (AMD EPYC).", "pydefect, finite-size charge corrections, 18 runs: 2 to 3 s each on 4 vCPUs (Intel Xeon), summing to 38 s.", "Its runs, timed or not, include those on the perfect crystal, and the semilocal search for the defect's structures."]}}